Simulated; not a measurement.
{"material": "amorphous Si₆₆La₂₉Sr₅ oxide", "family": "silicate glasses and oxynitrides", "design": {"base": "Si", "second": "Sr", "second_percent": 5, "third": "La", "third_percent": 29, "fourth": null, "fourth_percent": 0, "nitrogen": 0}, "nominal_atomic_percent": {"La": 10.34, "O": 64.35, "Si": 23.53, "Sr": 1.78}, "method": "One cell of this glass, which learned potentials quenched from the melt and DFT then relaxed. One cell's values scatter about the glass's. Springs kept the hot anions from pairing. So fast a quench leaves more disorder than a real glass has, and the composition may really crystallise or unmix. VASP then calculated the cells in r²SCAN+rVV10 at one k-point, without spin. A cell counts as relaxed if no force is over 0.15 eV/Å. A learned potential proposes how the ions follow a strain or a field, and directions in which it slides are pinned. That can leave one cell's modulus a fifth too high. The moduli are Voigt's averages, an upper bound. Neighbours are counted within 1.32 times the cation's usual distance to its three nearest anions, and their means are over the cations. The mean bond length averages each kind of bond's median. The formation energy is from the elements' crystals and molecules, whose runs had their own cutoff and k-meshes, with no correction. The electrons' responses are plain r²SCAN's. The spectrum is of independent electrons on a finer mesh, with the empty bands raised by HSE06's shift. Tauc's line is fitted where α is 30,000 to 200,000 per cm, and no gap is given where it ends well below the cells' lowest transitions. The index is at 633 nm, from ε∞ in a finite field, with that spectrum's dispersion.", "check_against_measurements": {"summary": "Against measurements on dense films and bulk glasses of oxides and oxynitrides, this method's mean error, and its root-mean-square error in a change, were: density 1% low and 5% (45 cases); Young's modulus 18% low and 21% (29 cases); index 1% high and 3% (34 cases); dielectric constant κ 3% low and 37% (76 cases); Tauc gap 13% low and 23% (31 cases, and 1 with no value). Over amorphous materials of all sorts, they were 1% high and 2% for 50 bond lengths, and 1% high and 13% for 53 coordination numbers. No formation energy or thermal conductivity was compared.", "properties": {"density": {"bar": "met", "least_change_taken_as_resolved": "12%"}, "Young's modulus": {"bar": "missed, with an error in a change of 21% (23% among films), against a bar of 11% and 64% for predicting no change", "least_change_taken_as_resolved": "26%"}, "refractive index": {"bar": "missed, with an error in a change of 4.1% among films, against a bar of 3.5% and 19% for predicting no change", "least_change_taken_as_resolved": "7%"}, "dielectric constant κ": {"bar": "missed, with an error in a change of 37% (45% among films), against a bar of 15% and 90% for predicting no change", "least_change_taken_as_resolved": "45%"}, "Tauc gap": {"bar": "missed, with an error in a change of 23%, against a bar of 9% and 39% for predicting no change", "least_change_taken_as_resolved": "26%"}, "mean bond length": {"bar": "missed, with an error in a change of 2.7% among films, against a bar of 2% and 22% for predicting no change", "least_change_taken_as_resolved": "4%"}, "mean coordination number": {"bar": "missed, with an error in a change of 13% (15% among films), against a bar of 10% and 69% for predicting no change", "least_change_taken_as_resolved": "17%"}}}, "atoms_in_the_cell": {"La": 10, "O": 63, "Si": 23, "Sr": 2}, "density_g_per_cm3": 3.855, "youngs_modulus_gpa": 65.203, "mean_coordination": 4.971, "mean_bond_length_angstrom": 2.04, "formation_energy_ev_per_atom": -3.244, "bulk_modulus_gpa": 49.789, "shear_modulus_gpa": 25.435, "failures": [], "structure_from_the_learned_potential": {"cubic_cell_side_angstrom": 11.142, "positions_angstrom": {"La": [[2.774, 4.208, 3.174], [3.361, 7.713, 4.363], [5.851, 0.092, 0.716], [0.194, 2.735, 0.284], [5.074, 6.823, 1.068], [10.297, 4.735, 8.036], [6.058, 2.031, 6.836], [3.908, 10.045, 7.358], [10.201, 10.884, 1.581], [10.751, 2.548, 4.441]], "O": [[8.325, 7.865, 10.054], [9.789, 2.683, 6.671], [1.942, 3.358, 7.702], [9.34, 2.211, 1.611], [5.952, 4.77, 10.539], [9.233, 0.624, 3.696], [4.675, 7.745, 6.471], [6.877, 7.442, 7.826], [1.792, 10.973, 9.598], [2.091, 2.772, 5.085], [9.429, 7.092, 3.199], [4.282, 3.663, 6.54], [10.916, 0.55, 7.883], [7.184, 0.716, 5.432], [6.356, 5.858, 5.898], [10.498, 0.025, 10.434], [4.43, 2.471, 3.118], [0.781, 3.344, 2.528], [6.806, 3.592, 1.981], [0.711, 6.99, 4.135], [2.799, 8.495, 8.429], [9.501, 7.524, 7.659], [10.138, 2.713, 9.192], [8.911, 9.183, 1.157], [6.383, 3.565, 4.521], [8.261, 1.096, 8.087], [2.411, 5.688, 5.274], [1.367, 9.541, 0.727], [6.747, 1.319, 2.937], [7.163, 10.113, 3.362], [0.609, 0.391, 4.449], [4.803, 10.047, 4.843], [3.49, 1.222, 6.638], [2.566, 5.83, 8.5], [0.26, 7.384, 1.565], [8.354, 5.253, 9.107], [0.661, 7.129, 6.779], [6.627, 3.437, 8.507], [6.95, 8.456, 5.303], [3.662, 3.761, 9.667], [8.177, 9.683, 8.189], [6.305, 8.808, 0.4], [0.106, 9.221, 8.552], [11.062, 9.274, 3.407], [5.36, 8.196, 3.152], [7.341, 5.792, 3.544], [5.142, 2.241, 0.119], [2.856, 7.549, 1.869], [0.967, 4.351, 9.913], [7.467, 11.126, 10.359], [3.737, 10.586, 0.25], [5.905, 11.083, 8.181], [2.044, 9.544, 5.152], [9.105, 4.755, 1.864], [4.755, 5.575, 3.71], [4.302, 6.988, 10.026], [10.953, 4.902, 5.638], [8.105, 3.368, 10.889], [3.935, 4.57, 1.029], [7.683, 6.835, 1.182], [1.533, 0.929, 0.923], [1.725, 7.268, 10.561], [10.666, 9.381, 5.977]], "Si": [[7.43, 11.005, 8.779], [8.305, 3.403, 1.336], [9.771, 1.718, 7.975], [7.331, 4.195, 9.736], [10.847, 8.377, 7.238], [6.245, 7.455, 6.326], [7.831, 8.315, 0.391], [8.421, 6.116, 2.429], [6.002, 2.742, 3.12], [2.854, 7.231, 9.383], [7.688, 0.407, 3.976], [2.933, 2.784, 6.486], [0.511, 9.984, 4.827], [1.634, 7.931, 0.88], [2.276, 4.295, 9.01], [6.049, 9.248, 4.156], [4.67, 3.726, 11.006], [2.187, 10.85, 0.074], [0.208, 10.751, 9.148], [10.891, 7.685, 3.054], [6.138, 5.205, 4.416], [8.212, 8.108, 8.488], [0.876, 6.077, 5.509]], "Sr": [[5.055, 5.421, 8.106], [3.063, 0.604, 4.142]]}}, "structure_relaxed_by_dft": {"cubic_cell_side_angstrom": 11.15, "positions_angstrom": {"La": [[2.769, 4.228, 3.165], [3.358, 7.71, 4.331], [5.854, 0.082, 0.723], [0.158, 2.763, 0.261], [5.096, 6.818, 1.064], [10.296, 4.747, 8.016], [6.055, 2.043, 6.845], [3.934, 10.053, 7.276], [10.204, 10.896, 1.619], [10.78, 2.559, 4.439]], "O": [[8.356, 7.867, 10.06], [9.833, 2.665, 6.663], [1.953, 3.363, 7.692], [9.33, 2.206, 1.604], [5.961, 4.774, 10.545], [9.223, 0.64, 3.719], [4.691, 7.741, 6.439], [6.882, 7.459, 7.823], [1.796, 10.968, 9.704], [2.098, 2.782, 5.064], [9.418, 7.096, 3.244], [4.292, 3.678, 6.532], [10.972, 0.558, 7.93], [7.126, 0.697, 5.418], [6.39, 5.849, 5.907], [10.481, 0.013, 10.462], [4.423, 2.475, 3.109], [0.772, 3.379, 2.512], [6.801, 3.598, 1.958], [0.711, 6.994, 4.15], [2.827, 8.531, 8.427], [9.511, 7.541, 7.653], [10.134, 2.731, 9.191], [8.939, 9.17, 1.176], [6.381, 3.559, 4.506], [8.29, 1.089, 8.076], [2.429, 5.706, 5.284], [1.345, 9.514, 0.797], [6.75, 1.323, 2.913], [7.153, 10.126, 3.331], [0.612, 0.39, 4.425], [4.793, 10.03, 4.792], [3.499, 1.226, 6.61], [2.574, 5.85, 8.491], [0.242, 7.337, 1.577], [8.331, 5.288, 9.053], [0.669, 7.134, 6.804], [6.634, 3.426, 8.529], [6.967, 8.465, 5.289], [3.671, 3.773, 9.662], [8.179, 9.688, 8.196], [6.33, 8.805, 0.399], [0.115, 9.224, 8.587], [11.058, 9.267, 3.418], [5.384, 8.157, 3.137], [7.311, 5.797, 3.535], [5.155, 2.237, 0.109], [2.846, 7.486, 1.869], [0.974, 4.362, 9.906], [7.46, 11.145, 10.36], [3.688, 10.643, 0.484], [5.914, 11.098, 8.165], [2.059, 9.548, 5.13], [9.117, 4.749, 1.928], [4.737, 5.576, 3.733], [4.306, 6.996, 10.033], [10.977, 4.908, 5.651], [8.172, 3.459, 10.897], [3.944, 4.559, 1.029], [7.714, 6.825, 1.176], [1.42, 0.909, 1.005], [1.723, 7.294, 10.553], [10.7, 9.406, 6.001]], "Si": [[7.441, 11.02, 8.775], [8.314, 3.421, 1.343], [9.802, 1.711, 7.979], [7.345, 4.22, 9.733], [10.868, 8.393, 7.26], [6.266, 7.456, 6.316], [7.861, 8.311, 0.393], [8.42, 6.123, 2.451], [5.995, 2.743, 3.096], [2.862, 7.257, 9.377], [7.673, 0.409, 3.971], [2.941, 2.791, 6.469], [0.52, 9.99, 4.823], [1.617, 7.897, 0.891], [2.286, 4.309, 8.998], [6.059, 9.233, 4.128], [4.68, 3.725, 11.0], [2.143, 10.853, 0.185], [0.222, 10.749, 9.2], [10.885, 7.677, 3.066], [6.126, 5.2, 4.426], [8.222, 8.112, 8.494], [0.892, 6.091, 5.528]], "Sr": [[5.067, 5.44, 8.108], [3.061, 0.601, 4.055]]}}, "run_times": ["melt and quench on the learned potential PET-MAD-S 1.6 (with VASP's single points, to correct its pressure), 6 runs (96 to 98 atoms): 2,840 to 5,039 s each on 4 vCPUs (Intel Xeon).", "r²SCAN+rVV10 relaxation in VASP, 6 runs (96 to 98 atoms): 412 to 1,825 s each on 16 vCPUs (AMD EPYC, Intel Xeon).", "r²SCAN response to a field in VASP, 4 runs (96 to 98 atoms): 1,214 to 3,064 s each on 16 vCPUs (AMD EPYC, Intel Xeon).", "r²SCAN response to a field in VASP (again, by damped steps, as the Born charges had missed their sum rule) (98 atoms): 2,346 s on 16 vCPUs (AMD EPYC).", "r²SCAN+rVV10 force constants in VASP, 4 runs (96 to 98 atoms): 666 to 1,267 s each on 16 vCPUs (AMD EPYC).", "r²SCAN+rVV10 elastic constants in VASP, 6 runs (96 to 98 atoms): 1,026 to 1,507 s each on 16 vCPUs (AMD EPYC, Intel Xeon).", "HSE06 levels in VASP, 4 runs (96 to 98 atoms): 224 to 400 s each on 16 vCPUs (AMD EPYC, Intel Xeon).", "r²SCAN optical spectrum in VASP, 4 runs (96 to 98 atoms): 581 to 1,095 s each on 16 vCPUs (AMD EPYC, Intel Xeon)."]}